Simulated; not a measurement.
{"series": "Reduction of W(VI) with 1 × L, at a net charge of 0, to W(V), with a proton for each electron", "what_changes": "the ligand L", "about": "These values are gathered from the members' own records, and the series may have further members that aren't given here. A pair of members is compared in the methods that have both. The methods disagree on it if two put it in opposite orders, each by more than any stated margin, and it's otherwise too close to tell if one is within that margin. Signs are counted likewise. A percentage is null where the mean size is within the margin. Agreement between methods doesn't show that they're right.", "quantities": [{"quantity": "standard potential against the hydrogen electrode, in V, with 12 outer waters", "methods_and_checks": ["Single points in def2-TZVPD and SMD water, with any CCSD(T) in a local approximation (DLPNO) and near its basis limit, on B3LYP-D4's structures and vibrations of the lowest forms that a learned potential proposed, at 25 °C. Any CCSD(T) has ωB97M-V's outer waters. All methods share their arrangements, which scatter by about 6 kJ/mol a solute, so small differences between members may be chance. Against 76 potentials that were measured, or follow from measured constants, ωB97M-V's values with 12 outer waters were 0.20 V off on average (34% of their mean size), with a mean error of +0.12. The other methods' average misses were: PBE0-D3(BJ) 0.19, r²SCAN-D4 0.31, CCSD(T) 0.08 (on 12). Between like-charged cases that differ only in the ion or the ligand, the 104 changes were off by 35% of their measured mean size, and 96% of the 83 of 0.2 V or more had the right sign. Within one oxidation state, the 46 changes were off by 14% of their measured mean size, and 100% of the 35 of 0.2 V or more had the right sign. The check of ωB97M-V, whose marks were 0.3 V, 50% and 85%, was passed."], "members": [{"member": "chloride", "note": "[WO₂Cl(OH)(H₂O)₂] + H⁺ + e⁻ ⇌ [WOCl(OH)₂(H₂O)₂].", "ωB97M-V": -0.18, "PBE0-D3(BJ)": -0.32, "r²SCAN-D4": -0.59}, {"member": "fluoride", "note": "[WO₂F(OH)(H₂O)₂] + H⁺ + e⁻ ⇌ [WOF(OH)₂(H₂O)₂].", "ωB97M-V": -0.26, "PBE0-D3(BJ)": -0.35, "r²SCAN-D4": -0.64}], "agreement": {"margin": 0.05, "all methods": {"on_each_member's_sign": {"agree": 2, "disagree": 0}, "on_each_pair's_order": {"agree": 0, "disagree": 0, "too_close_to_tell": 1}}, "PBE0-D3(BJ) against ωB97M-V": {"on_each_member's_sign": {"agree": 2, "disagree": 0}, "on_each_pair's_order": {"agree": 0, "disagree": 0, "too_close_to_tell": 1}, "mean_difference": -0.115, "mean_absolute_difference_as_percent_of_the_mean_size": 52.3, "mean_absolute_difference_in_changes_between_members_as_percent_of_their_mean_size": 62.5}, "r²SCAN-D4 against ωB97M-V": {"on_each_member's_sign": {"agree": 2, "disagree": 0}, "on_each_pair's_order": {"agree": 0, "disagree": 0, "too_close_to_tell": 1}, "mean_difference": -0.395, "mean_absolute_difference_as_percent_of_the_mean_size": 179.5, "mean_absolute_difference_in_changes_between_members_as_percent_of_their_mean_size": 37.5}}}, {"quantity": "standard potential against the hydrogen electrode, in V, with no outer waters", "methods_and_checks": ["Single points in def2-TZVPD and SMD water, with any CCSD(T) in a local approximation (DLPNO) and near its basis limit, on B3LYP-D4's structures and vibrations of the lowest forms that a learned potential proposed, at 25 °C. Each species' form was chosen by ωB97M-V, allowing for outer waters, and so needn't be its lowest without them, or in another method. Against 76 potentials that were measured, or follow from measured constants, ωB97M-V's values with no outer waters were 0.47 V off on average (83% of their mean size), with a mean error of +0.43. The other methods' average misses were: PBE0-D3(BJ) 0.36, r²SCAN-D4 0.27, LC-ωPBE-D3(BJ) 0.44, CCSD(T) 0.29 (on 12). Between like-charged cases that differ only in the ion or the ligand, the 104 changes were off by 29% of their measured mean size, and 99% of the 83 of 0.2 V or more had the right sign. Within one oxidation state, the 46 changes were off by 18% of their measured mean size, and 100% of the 35 of 0.2 V or more had the right sign. The check of ωB97M-V, whose marks were 0.3 V, 50% and 85%, was missed."], "members": [{"member": "chloride", "note": "[WO₂Cl(OH)(H₂O)₂] + H⁺ + e⁻ ⇌ [WOCl(OH)₂(H₂O)₂].", "ωB97M-V": -0.2, "PBE0-D3(BJ)": -0.3, "r²SCAN-D4": -0.57, "LC-ωPBE-D3(BJ)": -0.12}, {"member": "fluoride", "note": "[WO₂F(OH)(H₂O)₂] + H⁺ + e⁻ ⇌ [WOF(OH)₂(H₂O)₂].", "ωB97M-V": -0.45, "PBE0-D3(BJ)": -0.55, "r²SCAN-D4": -0.84, "LC-ωPBE-D3(BJ)": -0.37}], "agreement": {"margin": 0.05, "all methods": {"on_each_member's_sign": {"agree": 2, "disagree": 0}, "on_each_pair's_order": {"agree": 1, "disagree": 0}}, "PBE0-D3(BJ) against ωB97M-V": {"on_each_member's_sign": {"agree": 2, "disagree": 0}, "on_each_pair's_order": {"agree": 1, "disagree": 0}, "mean_difference": -0.1, "mean_absolute_difference_as_percent_of_the_mean_size": 30.8, "mean_absolute_difference_in_changes_between_members_as_percent_of_their_mean_size": 0.0}, "r²SCAN-D4 against ωB97M-V": {"on_each_member's_sign": {"agree": 2, "disagree": 0}, "on_each_pair's_order": {"agree": 1, "disagree": 0}, "mean_difference": -0.38, "mean_absolute_difference_as_percent_of_the_mean_size": 116.9, "mean_absolute_difference_in_changes_between_members_as_percent_of_their_mean_size": 8.0}, "LC-ωPBE-D3(BJ) against ωB97M-V": {"on_each_member's_sign": {"agree": 2, "disagree": 0}, "on_each_pair's_order": {"agree": 1, "disagree": 0}, "mean_difference": 0.08, "mean_absolute_difference_as_percent_of_the_mean_size": 24.6, "mean_absolute_difference_in_changes_between_members_as_percent_of_their_mean_size": 0.0}}}]}